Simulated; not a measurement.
{"formula": "VMnRh2", "space_group": "P4/mmm", "property": "Bader charges", "method": {"name": "r²SCAN, with Bader's analysis of the density", "program": "our DFT code", "known_error": "In our tests on over 100 crystals, our DFT code's and VASP's mean charges of an element differed by 0.01 e in the median, and by about 0.3 e at most, in perchlorates, where our DFT code's match a calculation with all the electrons."}, "notes": ["A Bader charge is not an oxidation state: in a salt it's usually smaller, and in an alloy it also counts how the atoms share the space.", "Our own script averages the atoms' charges, and gives any maximum of the density on a bond between two like atoms of a non-metal or metalloid to those atoms.", "Electrons between the atoms, as in an electride, count as an atom's unless the density has a maximum there.", "The remaining notes are on the crystal's structure and ground state.", "r²SCAN can give a metal moments that are too large, or that the real one lacks, and can choose the wrong order."], "structure": {"cell": {"a": 3.91, "c": 3.568}, "sites": [["V", "1a", 0, 0, 0], ["Mn", "1c", 0.5, 0.5, 0], ["Rh", "2e", 0, 0.5, 0.5]], "relaxed_in": "r²SCAN", "starting_structure": "a calculated one from the Open Quantum Materials Database"}, "values": {"mean_charges_e": {"V": 1.13, "Mn": 0.65, "Rh": -0.89}, "mean_basin_volumes_Å3": {"V": 9.8, "Mn": 10.7, "Rh": 17.0}}, "ground_state": {"method": "r²SCAN", "program": "our DFT code", "energy_above_hull_meV_per_atom": 60, "magnetic_order": "ferrimagnetic"}, "run_times": {"this_property": ["Our DFT code, r²SCAN single point with Bader charges (4 atoms, 3,744 k-points, spin-polarised): 82 s on 4 vCPUs (AMD EPYC)."]}}